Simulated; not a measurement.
{"formula": "Na4Ho3TmSe8", "space_group": "R-3m", "property": "band gap", "method": {"name": "HSE06, without phonons or spin–orbit coupling", "program": "our DFT code", "known_error": "In our tests on six semiconductors with 4f electrons in the core, HSE06's gap was narrower than the measured one, mostly an edge of absorption, by 0.35 eV on average and by up to 0.6."}, "notes": ["Whether the gap is direct is left open, since the calculated cell is nearly 4 copies of a smaller one, whose bands it folds together.", "Real 4f levels can lie within the gap, and absorb light below it.", "The remaining notes are on the crystal's structure and ground state.", "Ho and Tm are calculated as trivalent, with their 4f electrons held in the core, so those moments and levels are left out. Their PAW files are pslibrary's, regenerated with an added f projector that was set by agreement with VASP.", "Tm's empty 4f level may really lie below the conduction band, and narrow the gap."], "values": {"band_gap_eV": 2.64, "gap_type": null, "least_direct_gap_eV": null}, "structure": {"cell": {"a": 8.151, "c": 20.58}, "sites": [["Na", "3a", 0, 0, 0], ["Na", "9e", 0.5, 0, 0], ["Ho", "9d", 0.5, 0, 0.5], ["Tm", "3b", 0, 0, 0.5], ["Se", "6c", 0, 0, 0.244], ["Se", "18h", 0.1657, 0.8343, 0.577]], "relaxed_in": "r²SCAN+rVV10", "starting_structure": "a calculated one from the Alexandria database"}, "ground_state": {"method": "r²SCAN+rVV10", "program": "our DFT code", "energy_above_hull_meV_per_atom": 0, "band_gap_eV": 2.2, "magnetic_order_without_4f_moments": "none"}, "run_times": {"this_property": ["Our DFT code, HSE06 single point with band energies (16 atoms, 3×3×3 k-mesh, bands at 2 k-points): 1.7 min on 16 vCPUs (Intel Xeon)."]}}